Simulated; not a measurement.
{"layers_of": "NO", "formula": "NO", "series": "Only the coverage changes.", "face": "NiSi₂(111)", "about": "Part of a network of reactions for the thermal atomic layer deposition of NiSi2 on itself. The slab was cut from the crystal at rev-vdW-DF2's lattice (a = 5.437 Å), and is 10.9 Å thick, with its lowest 50% of atoms held and Si outermost. In rev-vdW-DF2 it had the lowest surface energy of 18 endings of 9 low-index faces that aren't polar, each in its smallest cell, at chemical potentials midway between those of the film's equilibria with its two neighbouring solids. In rev-vdW-DF2's tests of this slab with Cl, CO and an adatom, a finer k-mesh than the energies' moved an energy of adsorption by up to 0.02 eV (2.5%), a wider cell (where the site was the same) by 0.009 eV (1.1%), and more held layers by 0.01 eV (1.2%), where the percentages are of those energies' mean size.", "method": "Plane-wave PAW DFT in our DFT code. rev-vdW-DF2 made the structures and vibrations, from starts that learned potentials proposed, and r²SCAN+rVV10, optB88-vdW and RPBE are single points on those structures. optB88-vdW is close kin to rev-vdW-DF2, so their agreement shows little. RPBE has no dispersion, so it binds large fragments too weakly, to the slab and to each other. A star marks what is adsorbed. Energies are electronic, with no zero-point energy unless they say so. PET-MAD ran with D3 dispersion. The slab is Ni36Si72, with its lowest 54 atoms held, in a cell of 1.15 nm² by 27.5 Å, with a dipole correction. Its k-mesh is 2×2 shifted for structures and 3×3 shifted for energies, which are extrapolated from a Gaussian smearing of 0.2 eV. Each energy had a search for lower electronic states. rev-vdW-DF2's also tested for a magnet, and the other methods have spin only where it found one. Each layer is the lowest that was found with every copy whole and touching the slab, and with no atom of the slab over about 1.8 Å from its site. It has to repeat with the cell, so an order that doesn't fit is missed. Copies may not come within bonding distance, of about 1.25 single bonds, except by metal, Si or B atoms, or as bare P. Nothing here tests a layer against breaking up, or against a compound of the film.", "known_errors": ["Against 9 binding energies of H, O and small molecules on Ru, Rh and Ir, derived from measurements, the mean absolute error was 0.33 eV (29% of the mean size) in rev-vdW-DF2, 0.49 (43%) in r²SCAN+rVV10, 0.33 (29%) in optB88-vdW and 0.29 (25%) in RPBE. In rev-vdW-DF2, all of them were too strong. RPBE's error is mostly that of NH₃ and two alkanes, which it binds too weakly or not at all. In rev-vdW-DF2, 7 differences between them of over 0.2 eV (0.61 on average) were 25% off, and 100% had the right sign. So rev-vdW-DF2 missed our pass mark (0.2 eV and 25%, with differences under 50% off and 85% right in sign). Trends between faces are barely tested. No measured case had a halogen, a precursor or a large ligand, or was on Mo or a compound.", "Against the 7 densest layers seen in vacuum on Ru and Rh, the mean absolute error was 0.10 of a layer (17% of the mean size) in rev-vdW-DF2, 0.14 (23%) in r²SCAN+rVV10, 0.10 (17%) in optB88-vdW and 0.08 (14%) in RPBE. Ours end where one more molecule binds by under 30 kT, partly at assumed temperatures, and Cl's and Br's were 56% and 31% too dense in rev-vdW-DF2, though slow sticking may limit the measured ones. Against 2 measured falls of binding with coverage on Ru, the mean absolute error was 0.18 eV (41% of the mean size) in rev-vdW-DF2, 0.15 (34%) in r²SCAN+rVV10, 0.18 (40%) in optB88-vdW and 0.07 (16%) in RPBE. So rev-vdW-DF2 met our pass mark (20% in the layers, and 0.2 eV and 50% in the falls). No measured case was of a large ligand, or on Mo or a compound.", "For 42 random fragments and faces, a search twice as long from another seed differed by 0.010 eV a copy on average over 216 counts (4% of their mean change with coverage), and 0.24 at worst, where no atom of the slab had moved by over 0.8 Å. Where one had, it was 0.037 eV a copy on average over 69 counts (11% of their mean change with coverage), and 0.23 at worst.", "In 54 random cases with no spin in the narrower cells, VASP's r²SCAN+rVV10 gave the changes in a copy's mean energy with coverage within 0.011 eV of this program's on average (2.4% of their mean size), and 0.05 eV at worst."], "search": "At each count the learned potential PET-MAD began 80 to 112 relaxations, of ordered and random arrangements and of changes to the lowest. Another learned potential also ranked the lowest, with short anneals. DFT relaxed up to 4 of each count, and a lower one may exist.", "reaction": "NO(g) → NO*", "how_to_read": "A further copy's energy is the mean for those added since the row before. Structures have z from the clean slab's highest atom. Only the last listed copy vibrates, with everything else still, and it needn't be a typical one.", "clean_face_in_rev-vdW-DF2": {"sides_Å": [[11.53, 0.0], [-5.77, 9.99]], "repeats_of_its_smallest_cell": 9, "work_function_eV": 4.74, "highest_atoms_Å": "Si 0.06 2.19 -1.44; Si -1.87 5.52 -1.44; Si -3.79 8.85 -1.44; Si 3.90 2.19 -1.44; Si 1.98 5.52 -1.44; Si 0.06 8.85 -1.44; Si 7.75 2.19 -1.44; Si 5.82 5.52 -1.44; Si 3.90 8.85 -1.44; Ni 1.98 1.08 -0.72; Ni 0.06 4.41 -0.73; Ni -1.87 7.74 -0.72; Ni 5.82 1.08 -0.72; Ni 3.90 4.41 -0.72; Ni 1.98 7.74 -0.72; Ni 9.67 1.08 -0.72; Ni 7.75 4.41 -0.72; Ni 5.82 7.74 -0.72; Si 5.82 9.96 0.00; Si 9.67 3.30 0.00; Si 7.75 6.63 0.00; Si -1.87 9.96 0.00; Si 1.98 3.30 0.00; Si 0.06 6.63 0.00; Si 1.98 9.96 0.00; Si 5.82 3.30 0.00; Si 3.90 6.63 0.00"}, "layers": [{"copies": 1, "per_nm²": 0.9, "each_further_copy_eV": {"rev-vdW-DF2": -1.63, "r²SCAN+rVV10": -1.42, "optB88-vdW": -1.77, "RPBE": -0.96, "range": "0.81 eV, 56% of their mean size (0.35 eV without RPBE)", "signs": "agree"}, "in_rev-vdW-DF2": {"copies_by_their_bonds": {"N to 2 Si; O to 1 Si": 1}, "bonds_to_the_slab_Å": {"N–Si": "1.84 to 1.85", "O–Si": "1.73"}, "mean_bader_charge_e": -2.13, "work_function_eV": 5.1, "largest_move_of_a_slab_atom_Å": 0.84, "the_last_copy's_wavenumbers_cm-1": "224 334 440 537 539 717", "structure_Å": "N 3.85 8.78 1.51; O 5.10 9.51 1.67"}}, {"copies": 4, "per_nm²": 3.5, "mean_of_all_copies_eV": {"rev-vdW-DF2": -1.79, "r²SCAN+rVV10": -1.72, "optB88-vdW": -1.88, "RPBE": -0.98}, "in_rev-vdW-DF2": {"copies_by_their_bonds": {"N to 1 Ni and 2 Si; O to 1 Si": 3, "N to 1 Ni and 1 Si; O to 1 Si": 1}, "bonds_to_the_slab_Å": {"N–Ni": "1.94 to 2.12", "N–Si": "1.74 to 1.91", "O–Si": "1.68 to 1.76"}, "to_the_nearest_other_copy_Å": "2.58 to 2.82", "mean_bader_charge_e": -2.07, "work_function_eV": 5.29, "largest_move_of_a_slab_atom_Å": 1.22, "the_last_copy_is_bonded": "N to 1 Ni and 2 Si; O to 1 Si", "the_last_copy's_wavenumbers_cm-1": "210 383 413 515 565 805", "structure_Å": "N 2.53 7.40 1.16; O 2.72 8.76 1.65; N -0.98 8.63 0.47; O -0.39 7.77 1.55; N 0.47 5.11 1.15; O 1.55 4.23 1.60; N 5.66 1.38 0.89; O 6.80 0.71 1.47"}}, {"copies": 6, "per_nm²": 5.2, "mean_of_all_copies_eV": {"rev-vdW-DF2": -2.0, "r²SCAN+rVV10": -1.98, "optB88-vdW": -2.1, "RPBE": -1.16}, "in_rev-vdW-DF2": {"copies_by_their_bonds": {"N to 1 Ni and 2 Si; O to 1 Si": 4, "N to 2 Si; O to 1 Si": 1, "N to 1 Ni and 1 Si; O to 1 Si": 1}, "bonds_to_the_slab_Å": {"N–Ni": "1.93 to 2.21", "N–Si": "1.73 to 1.96", "O–Si": "1.65 to 1.74"}, "to_the_nearest_other_copy_Å": "2.57 to 2.90", "mean_bader_charge_e": -2.14, "work_function_eV": 5.51, "largest_move_of_a_slab_atom_Å": 1.58, "the_last_copy_is_bonded": "N to 1 Ni and 2 Si; O to 1 Si", "the_last_copy's_wavenumbers_cm-1": "205 333 396 518 642 827", "structure_Å": "N 4.53 3.89 1.15; O 4.76 5.20 1.76; N 2.89 7.26 1.61; O 3.19 8.69 1.70; N -0.89 8.61 0.71; O -0.08 7.84 1.69; N 2.40 1.78 1.02; O 3.31 0.90 1.74; N 1.00 5.36 0.64; O 1.64 4.41 1.59; N 6.07 1.34 1.16; O 7.25 0.62 1.59"}}, {"copies": 9, "per_nm²": 7.8, "mean_of_all_copies_eV": {"rev-vdW-DF2": -2.07, "r²SCAN+rVV10": -2.07, "optB88-vdW": -2.19, "RPBE": -1.24}, "in_rev-vdW-DF2": {"copies_by_their_bonds": {"N to 1 Ni and 2 Si; O to 1 Si": 6, "N to 2 Si; O to 1 Si": 3}, "bonds_to_the_slab_Å": {"N–Ni": "2.04 to 2.07", "N–Si": "1.76 to 1.96", "O–Si": "1.67 to 1.76"}, "to_the_nearest_other_copy_Å": "2.68 to 2.87", "mean_bader_charge_e": -2.17, "work_function_eV": 5.52, "largest_move_of_a_slab_atom_Å": 1.43, "the_last_copy_is_bonded": "N to 2 Si; O to 1 Si", "the_last_copy's_wavenumbers_cm-1": "215 265 397 567 671 944", "structure_Å": "N 3.24 7.90 0.81; O 2.87 8.93 1.82; N 7.09 1.24 0.81; O 6.72 2.27 1.82; N 1.52 1.79 0.99; O 2.69 1.22 1.71; N -0.40 5.12 0.99; O 0.76 4.54 1.71; N 10.04 1.43 1.50; O 9.87 2.78 1.90; N -2.33 8.45 0.99; O -1.16 7.87 1.71; N 5.17 4.57 0.81; O 4.80 5.60 1.82; N 6.19 8.09 1.50; O 6.03 9.44 1.90; N 8.12 4.76 1.50; O 7.95 6.11 1.91"}}, {"copies": 10, "per_nm²": 8.7, "mean_of_all_copies_eV": {"rev-vdW-DF2": -2.06, "r²SCAN+rVV10": -2.06, "optB88-vdW": -2.18, "RPBE": -1.21}, "in_rev-vdW-DF2": {"copies_by_their_bonds": {"N to 1 Ni and 2 Si; O to 1 Si": 6, "N to 2 Si; O to 1 Si": 2, "N to 1 Ni and 1 Si; O to 1 Si": 2}, "bonds_to_the_slab_Å": {"N–Ni": "1.92 to 2.27", "N–Si": "1.73 to 1.93", "O–Si": "1.66 to 1.76"}, "to_the_nearest_other_copy_Å": "2.59 to 2.89", "mean_bader_charge_e": -2.1, "work_function_eV": 5.85, "largest_move_of_a_slab_atom_Å": 1.68, "the_last_copy_is_bonded": "N to 1 Ni and 2 Si; O to 1 Si", "the_last_copy's_wavenumbers_cm-1": "227 280 409 534 719 923", "structure_Å": "N 10.65 1.60 0.74; O 9.96 2.60 1.58; N 1.65 2.31 1.85; O 3.07 1.90 1.91; N 3.35 7.78 1.06; O 3.05 9.00 1.72; N 5.16 4.63 0.69; O 5.00 5.67 1.70; N 6.34 8.24 1.71; O 6.35 9.58 2.27; N 6.16 1.91 1.22; O 7.16 1.04 1.78; N 8.04 4.54 1.28; O 7.96 5.86 1.86; N 1.01 8.73 0.00; O 0.48 7.96 1.16; N -0.59 5.31 1.15; O 0.54 4.83 1.93; N -2.26 8.04 1.38; O -2.09 9.38 1.80"}}, {"copies": 11, "per_nm²": 9.5, "mean_of_all_copies_eV": {"rev-vdW-DF2": -1.84, "r²SCAN+rVV10": -1.87, "optB88-vdW": -1.93, "RPBE": -0.94}, "in_rev-vdW-DF2": {"copies_by_their_bonds": {"N to 1 Ni and 2 Si; O to 1 Si": 9, "N to 1 Ni and 1 Si; O to 1 Si": 2}, "bonds_to_the_slab_Å": {"N–Ni": "1.93 to 2.21", "N–Si": "1.69 to 2.12", "O–Si": "1.66 to 1.77"}, "to_the_nearest_other_copy_Å": "2.50 to 2.73", "mean_bader_charge_e": -2.05, "work_function_eV": 5.88, "largest_move_of_a_slab_atom_Å": 1.38, "the_last_copy_is_bonded": "N to 1 Ni and 2 Si; O to 1 Si", "the_last_copy's_wavenumbers_cm-1": "305 352 397 506 669 806", "structure_Å": "N 4.44 7.78 0.35; O 4.60 8.64 1.55; N -1.96 7.01 1.02; O -2.00 8.26 1.86; N 7.62 3.67 1.14; O 7.71 4.96 1.86; N 0.79 0.64 1.49; O 0.73 2.05 1.86; N 2.59 1.68 -0.07; O 3.31 0.97 0.97; N 2.70 4.08 0.94; O 2.48 5.27 1.72; N 9.38 1.28 1.37; O 8.24 0.55 1.79; N -0.09 4.45 1.22; O -1.32 3.86 1.65; N 1.95 7.72 1.24; O 0.68 7.18 1.71; N 5.77 0.27 1.15; O 5.78 1.44 2.07; N 4.96 5.24 0.78; O 5.11 4.08 1.61"}}, {"copies": 12, "per_nm²": 10.4, "mean_of_all_copies_eV": {"rev-vdW-DF2": -2.0, "r²SCAN+rVV10": -2.01, "optB88-vdW": -2.09, "RPBE": -1.12}, "in_rev-vdW-DF2": {"copies_by_their_bonds": {"N to 1 Ni and 2 Si; O to 1 Si": 5, "N to 2 Si; O to 1 Si": 3, "N to 1 Ni and 2 Si; O to 2 Si": 1, "N to 1 Ni and 1 Si; O to 1 Si": 1, "N to 1 Ni and 1 Si": 1, "N to 2 Ni and 1 Si; O to 1 Si": 1}, "bonds_to_the_slab_Å": {"N–Ni": "1.86 to 2.18", "N–Si": "1.74 to 1.89", "O–Si": "1.68 to 2.19"}, "to_the_nearest_other_copy_Å": "2.45 to 2.84", "mean_bader_charge_e": -2.04, "work_function_eV": 6.03, "largest_move_of_a_slab_atom_Å": 1.63, "the_last_copy_is_bonded": "N to 1 Ni and 2 Si; O to 1 Si", "the_last_copy's_wavenumbers_cm-1": "252 310 473 604 620 724", "structure_Å": "N 2.23 8.11 1.87; O 0.90 7.74 2.29; N 0.31 4.98 2.02; O -0.97 4.42 2.47; N 6.41 0.36 1.67; O 6.25 1.67 2.39; N 10.07 1.62 1.97; O 8.92 0.98 2.56; N 8.19 3.78 1.38; O 7.97 5.06 2.11; N 4.28 8.02 0.19; O 4.42 9.04 1.30; N 1.05 1.10 0.75; O 1.30 2.22 1.68; N -1.59 7.21 1.36; O -1.70 8.47 2.15; N 2.48 4.46 0.33; O 3.19 5.51 1.03; N 7.10 7.40 0.92; O 6.88 7.93 2.01; N 3.83 1.51 -0.36; O 3.97 1.07 1.02; N 5.34 3.83 -0.70; O 5.56 3.78 0.78"}}, {"copies": 13, "per_nm²": 11.3, "mean_of_all_copies_eV": {"rev-vdW-DF2": -1.81, "r²SCAN+rVV10": -1.83, "optB88-vdW": -1.91, "RPBE": -0.96}, "in_rev-vdW-DF2": {"copies_by_their_bonds": {"N to 1 Ni and 2 Si; O to 1 Si": 8, "N to 1 Ni and 1 Si; O to 2 Si": 1, "N to 1 Ni and 1 Si; O to 1 Si": 1, "N to 1 Si": 1, "N to 2 Si; O to 1 Si": 1, "N to 1 Si; O to 1 Si": 1}, "bonds_to_the_slab_Å": {"N–Ni": "1.89 to 2.11", "N–Si": "1.73 to 1.93", "O–Si": "1.68 to 2.02"}, "to_the_nearest_other_copy_Å": "2.41 to 2.75", "mean_bader_charge_e": -1.93, "work_function_eV": 5.99, "moment_of_the_cell_μB": 2.4, "largest_move_of_a_slab_atom_Å": 1.63, "the_last_copy_is_bonded": "N to 1 Si; O to 1 Si", "the_last_copy's_wavenumbers_cm-1": "141 226 344 463 560 1009", "structure_Å": "N 2.97 0.38 -0.48; O 3.41 -0.03 0.85; N 0.07 4.14 1.12; O -1.23 3.76 1.57; N 9.74 1.08 1.28; O 8.69 0.31 1.89; N 2.62 3.87 0.82; O 2.34 5.16 1.45; N 4.59 7.85 0.66; O 5.31 8.65 1.65; N 7.58 7.54 -0.54; O 7.79 7.28 0.86; N -1.29 6.52 1.42; O -1.42 7.80 2.18; N 6.13 0.06 1.19; O 6.00 1.26 2.10; N 4.33 6.36 3.14; O 4.17 5.56 4.01; N 7.77 3.45 1.19; O 7.92 4.67 2.05; N 2.28 7.57 1.76; O 1.09 7.01 2.37; N 4.90 5.08 0.77; O 5.19 3.91 1.61; N -5.07 10.84 2.78; O -4.51 12.07 2.61"}}, {"copies": 14, "per_nm²": 12.2, "mean_of_all_copies_eV": {"rev-vdW-DF2": -1.64, "r²SCAN+rVV10": -1.64, "optB88-vdW": -1.73, "RPBE": -0.76}, "in_rev-vdW-DF2": {"copies_by_their_bonds": {"N to 1 Ni and 2 Si; O to 1 Si": 7, "N to 1 Ni and 3 Si; O to 1 Si": 1, "N to 1 Si": 1, "N to 1 Ni and 2 Si; O to 2 Si": 1, "N to 2 Si; O to 1 Si": 1, "N to 1 Ni and 1 Si; O to 1 Si": 1, "N to 1 Ni and 1 Si": 1, "N to 2 Ni and 1 Si; O to 1 Si": 1}, "bonds_to_the_slab_Å": {"N–Ni": "1.93 to 2.13", "N–Si": "1.73 to 2.37", "O–Si": "1.66 to 1.99"}, "to_the_nearest_other_copy_Å": "2.29 to 2.64", "mean_bader_charge_e": -1.81, "work_function_eV": 6.09, "moment_of_the_cell_μB": 1.47, "largest_move_of_a_slab_atom_Å": 1.69, "the_last_copy_is_bonded": "N to 2 Ni and 1 Si; O to 1 Si", "the_last_copy's_wavenumbers_cm-1": "331 369 411 565 695 861", "structure_Å": "N -1.60 7.04 1.21; O -1.68 8.23 2.04; N 4.51 7.89 0.59; O 4.83 8.81 1.69; N 7.78 3.51 1.26; O 7.83 4.66 2.22; N 4.86 5.22 0.83; O 5.11 4.04 1.64; N 0.66 1.16 1.34; O 0.15 2.52 1.76; N 4.06 6.54 3.15; O 3.97 7.34 4.02; N 3.33 1.17 -0.17; O 3.60 1.19 1.28; N -0.18 4.80 0.87; O -1.47 4.42 1.48; N 9.61 1.38 2.47; O 8.39 0.60 2.54; N 2.11 7.92 1.35; O 0.90 7.46 2.07; N 2.50 4.17 0.75; O 2.34 5.33 1.55; N 5.98 0.29 1.17; O 5.95 1.47 2.12; N 7.14 6.97 1.15; O 6.66 7.06 2.25; N -4.30 9.33 -0.31; O -3.55 9.08 0.85"}}, {"copies": 15, "per_nm²": 13.0, "mean_of_all_copies_eV": {"rev-vdW-DF2": -1.64, "r²SCAN+rVV10": -1.67, "optB88-vdW": -1.72, "RPBE": -0.78}, "in_rev-vdW-DF2": {"copies_by_their_bonds": {"N to 1 Ni and 2 Si; O to 1 Si": 9, "N to 1 Si": 2, "N to 1 Ni and 1 Si": 1, "N to 1 Ni and 2 Si; O to 1 Ni and 1 Si": 1, "N to 1 Ni and 1 Si; O to 1 Si": 1, "N to 2 Ni and 2 Si; O to 1 Si": 1}, "bonds_to_the_slab_Å": {"N–Ni": "1.95 to 2.27", "N–Si": "1.70 to 2.30", "O–Ni": "2.04", "O–Si": "1.66 to 1.81"}, "to_the_nearest_other_copy_Å": "2.45 to 2.57", "copies_under_a_slab_atom": 1, "mean_bader_charge_e": -1.74, "work_function_eV": 5.67, "moment_of_the_cell_μB": 0.76, "largest_move_of_a_slab_atom_Å": 1.66, "the_last_copy_is_bonded": "N to 2 Ni and 2 Si; O to 1 Si", "the_last_copy's_wavenumbers_cm-1": "305 374 431 497 619 789", "structure_Å": "N -2.20 10.34 2.97; O -2.37 9.81 3.98; N 2.26 4.86 0.83; O 2.66 5.21 2.15; N 4.83 5.23 0.89; O 4.89 3.96 1.68; N -1.86 6.77 1.09; O -1.79 7.88 2.05; N 6.98 6.99 1.17; O 6.63 7.14 2.35; N -0.33 4.40 1.20; O -1.54 3.83 1.64; N 1.99 7.58 1.26; O 0.73 7.03 1.73; N 9.43 1.13 1.36; O 8.39 0.33 1.92; N 4.46 7.96 0.77; O 4.89 8.92 1.76; N 7.46 3.35 1.22; O 7.59 4.53 2.11; N 4.25 6.93 3.30; O 4.22 6.24 4.28; N 4.82 1.87 -0.22; O 3.72 1.05 0.39; N 5.76 0.00 1.34; O 5.78 1.27 2.13; N 1.54 2.05 1.32; O 0.36 1.48 1.94; N -4.54 9.66 0.20; O -3.63 9.35 1.25"}}], "denser_layers": "With 16 copies PET-MAD's relaxations left no such layer: two copies came within bonding distance (29 starts); one of the slab's atoms left its site (2 starts); a copy rose out of contact with the slab (1 start). DFT didn't try that count. So the last row is where the search ended, and a real layer may saturate before or after it.", "unevenness": "In rev-vdW-DF2 these counts lie above patches of a thinner and a denser layer: 4 (1.12 eV a cell), 6 (0.45 eV a cell), 11 (2.00 eV a cell), 13 (0.62 eV a cell), 14 (1.44 eV a cell). Either the copies gather into islands, or the denser layer rebuilds the face, or the cell or the search missed a lower arrangement.", "lower_structures": ["In rev-vdW-DF2, with 9 in the cell, a start in which one of the slab's atoms left its site ended 0.64 eV a cell lower, so that layer is at best metastable.", "In rev-vdW-DF2, with 10 in the cell, a start in which a copy broke up ended 0.69 eV a cell lower, so that layer is at best metastable.", "In rev-vdW-DF2, with 11 in the cell, a start in which one of the slab's atoms left its site ended 1.75 eV a cell lower, so that layer is at best metastable.", "In rev-vdW-DF2, with 13 in the cell, a start in which a copy broke up ended 1.77 eV a cell lower, so that layer is at best metastable.", "In rev-vdW-DF2, with 14 in the cell, a start in which a copy broke up ended 2.21 eV a cell lower, so that layer is at best metastable."], "doubts": ["Some of these results are doubtful; see the notes after them."], "notes_on_the_results": {"doubts": ["With 1, 4, 6, 9, 10, 11, 12, 13, 14, 15 in the cell, atoms of the slab move by up to 1.7 Å, which the listed structures don't show. So those energies include a lifting of atoms or a rebuilding of the face, which wasn't searched for itself. They can lie several eV a cell above the lowest, so no further copy's energy is listed between such a row and the next."]}, "run_times": ["a search for a fragment's layers with the learned potential PET-MAD (144 atoms): 6,360 s on 16 vCPUs (AMD EPYC).", "anneals by molecular dynamics, and relaxations with a learned potential, and not DFT, 10 runs (110 to 138 atoms): 33 to 90 s each on one shared H100.", "relaxations with a learned potential, and not DFT, 10 runs (110 to 138 atoms): 1 to 3 s each on one shared H100.", "rev-vdW-DF2 relaxation of a slab in our DFT code, 40 runs (108 to 138 atoms): 33 to 568 s each on 16 vCPUs (AMD EPYC).", "rev-vdW-DF2 single point on a slab in our DFT code, with a search for lower electronic states, 12 runs (108 to 138 atoms): 26 to 1,612 s each on 16 vCPUs (AMD EPYC).", "r²SCAN+rVV10 single point on a slab in our DFT code, with a search for lower electronic states, 8 runs (108 to 132 atoms): 128 to 294 s each on 16 vCPUs (AMD EPYC).", "optB88-vdW single point on a slab in our DFT code, with a search for lower electronic states, 8 runs (108 to 132 atoms): 47 to 86 s each on 16 vCPUs (AMD EPYC).", "RPBE single point on a slab in our DFT code, with a search for lower electronic states, 8 runs (108 to 132 atoms): 38 to 68 s each on 16 vCPUs (AMD EPYC).", "rev-vdW-DF2 force constants of an adsorbate by finite differences in our DFT code, 10 runs (110 to 138 atoms): 236 to 541 s each on 16 vCPUs (AMD EPYC).", "rev-vdW-DF2 single point on a slab in our DFT code, with a search for lower electronic states, 3 runs (134 to 138 atoms): 367 to 554 s each on 32 vCPUs (AMD EPYC).", "r²SCAN+rVV10 single point on a slab in our DFT code, with a search for lower electronic states, 3 runs (134 to 138 atoms): 242 to 803 s each on 32 vCPUs (AMD EPYC).", "optB88-vdW single point on a slab in our DFT code, with a search for lower electronic states, 3 runs (134 to 138 atoms): 205 to 263 s each on 32 vCPUs (AMD EPYC).", "RPBE single point on a slab in our DFT code, with a search for lower electronic states, 3 runs (134 to 138 atoms): 191 to 217 s each on 32 vCPUs (AMD EPYC)."]}